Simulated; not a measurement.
{"formula": "Rb3TlSb2", "space_group": "Ibam", "property": "orbital make-up of the electronic states", "method": {"name": "r²SCAN+rVV10, with Löwdin's projections of the states", "program": "our DFT code", "known_error": "In our tests on 61 crystals, our DFT code and VASP agreed within 0.05 eV on a centre and 1 point on a share nine times in ten, but another choice of orbitals often changes a share by 10 to 60% of itself, and typically moves a centre by 0.1 eV, or by 0.3 for an early metal's d and 0.7 for a metal's p."}, "notes": ["Our DFT code projects the states on free atoms' orbitals, made orthogonal by Löwdin's method, and our own script averages over energy, so counts and shares are approximate.", "A shell's centre is the mean energy of the middle 80% of its filled states, over all its element's atoms, and its marks are the means around their 10% and 90% points. Its count includes its share of the bonds, so a formally empty shell has one too.", "Energies are from the valence-band top, and states are counted down to −17 eV. A shell may have gaps between its marks, so its centre is a mean and needn't be a level. Weight in a distant band can pull a mark far out, and the centre too.", "The shares of the highest filled and the lowest empty state are means over any states that are degenerate with them. Those within 0.3 eV can differ, since a flatter band nearby can outweigh that state.", "The rest of the states lies in shells that aren't named, such as most elements' outer s, or in no orbital, as between the atoms. Most metals' empty p shells aren't projected on, so their neighbours' counts and shares take in part of that weight.", "These states are calculated without spin–orbit coupling, which would split Rb 4p, Sb 5p and Tl 6p.", "The remaining notes are on the crystal's structure and ground state.", "Without spin–orbit coupling, a narrow gap in r²SCAN+rVV10 of a compound of Sb, Te, Hg or Tl can be too wide as well as too narrow.", "With spin–orbit coupling a gap in r²SCAN+rVV10 is usually too narrow, so it needn't be nearer the real one than the gap without."], "structure": {"cell": {"a": 8.638, "b": 15.672, "c": 7.676}, "sites": [["Rb", "4a", 0, 0, 0.25], ["Rb", "8j", 0.2054, 0.329, 0], ["Tl", "4b", 0.5, 0, 0.25], ["Sb", "8j", 0.193, 0.6, 0]], "relaxed_in": "r²SCAN+rVV10", "starting_structure": "a calculated one from the Alexandria database"}, "values": {"filled_shells": {"Rb 4p": {"electrons_per_atom": 6.0, "centre_eV": -12.04, "lower_mark_eV": -12.2, "upper_mark_eV": -11.8}, "Tl 6s": {"electrons_per_atom": 1.4, "centre_eV": -6.08, "lower_mark_eV": -9.2, "upper_mark_eV": -4.8}, "Tl 6p": {"electrons_per_atom": 1.9, "centre_eV": null, "lower_mark_eV": null, "upper_mark_eV": -0.8}, "Sb 5s": {"electrons_per_atom": 1.7, "centre_eV": -7.92, "lower_mark_eV": -9.6, "upper_mark_eV": -5.3}, "Sb 5p": {"electrons_per_atom": 4.1, "centre_eV": -0.87, "lower_mark_eV": -3.3, "upper_mark_eV": -0.1}}, "shares_within_0.3_eV_of_the_valence_band_top_percent": {"Sb 5p": 91, "Tl 6p": 1, "the rest": 8}, "shares_within_0.3_eV_of_the_conduction_band_bottom_percent": {"Sb 5p": 47, "Tl 6s": 23, "Tl 6p": 2, "Sb 5s": 1, "the rest": 27}, "shares_of_the_highest_filled_state_percent": {"Sb 5p": 92, "the rest": 8}, "shares_of_the_lowest_empty_state_percent": {"Sb 5p": 44, "Tl 6s": 23, "Tl 6p": 2, "Sb 5s": 1, "the rest": 30}}, "ground_state": {"method": "r²SCAN+rVV10", "program": "our DFT code", "energy_above_hull_meV_per_atom": 28, "magnetic_order": "none"}, "notes_on_the_results": {"notes": ["Part of Tl 6p lies far down, among the s bands, which pull its lower mark down to −8.8 eV, and can pull its centre too, which comes out at −3.07 eV, so neither is given as a value.", "The highest energy at which Rb 4p holds most of the states is −11.76 eV, and the next band begins 0.10 eV above that."]}, "run_times": {"this_property": ["Our DFT code, r²SCAN+rVV10 single point with density of states (12 atoms, 5×5×5 k-mesh, 8×8×8 k-mesh for the density of states): 56 s on 16 vCPUs (Intel Xeon)."]}}